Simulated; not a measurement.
{"formula": "Re2SeS3", "space_group": "P-1", "property": "effective masses", "method": {"name": "r²SCAN+rVV10 without spin–orbit coupling or phonons, as the bare bands' conductivity masses, averaged over each edge's carriers at 300 K", "program": "The DFT code and BoltzTraP2 26.3.1", "known_error": "In our tests against HSE06 with spin–orbit coupling, r²SCAN's mean masses were 8% off for the electrons of 12 semiconductors and 13% off for the holes of nine, which were mostly too light."}, "notes": ["A carrier's mass is the harmonic mean over directions.", "The distance to the next band is the least at one k-point, among the states within 0.1 eV of the edge.", "Spin–orbit coupling on its heavy atoms can change the masses markedly.", "Coordinates of k are in the reciprocal axes of the conventional cell.", "The remaining notes are on the crystal's structure and ground state.", "The gap in r²SCAN+rVV10 is typically 20 to 30% too narrow, by our tests."], "values": {"electron_mass_mₑ": 0.71, "electron_masses_by_direction_mₑ": {"at 23° from [01−1]": 0.48, "at 6° from a": 0.52, "at 20° from the normal to the ab plane": 5.3}, "electron_mass_within_layers_mₑ": 0.53, "electron_density_of_states_mass_mₑ": 1.1, "effective_density_of_conduction_states_at_300_K_per_cm3": 2.9e+19, "conduction_bottom_at": "zone-boundary point k = (0, 0, 0.5)", "distance_to_the_next_conduction_band_eV": 0.6, "hole_mass_mₑ": 1.3, "hole_masses_by_direction_mₑ": {"at 16° from [11−1]": 0.95, "at 18° from [111]": 1.2, "at 15° from a": 2.2}, "hole_mass_within_layers_mₑ": 1.4, "hole_density_of_states_mass_mₑ": 2.3, "effective_density_of_valence_states_at_300_K_per_cm3": 8.7e+19, "valence_top_at": "near k = (0.02, −0.17, 0.25)", "distance_to_the_next_valence_band_eV": 0.14}, "structure": {"cell": {"a": 6.434, "b": 6.575, "c": 6.479, "alpha": 91.08, "beta": 104.25, "gamma": 118.93}, "sites": [["Re", "2i", 0.012, 0.2082, 0.0021], ["Re", "2i", 0.4371, 0.1878, 0.0076], ["Se", "2i", 0.2529, 0.6316, 0.2147], ["S", "2i", 0.2343, 0.8517, 0.7537], ["S", "2i", 0.2398, 0.1101, 0.282], ["S", "2i", 0.2795, 0.3948, 0.7872]], "relaxed_in": "r²SCAN+rVV10", "starting_structure": "a calculated one from the Open Quantum Materials Database"}, "ground_state": {"method": "r²SCAN+rVV10", "program": "dft", "energy_above_hull_meV_per_atom": 3, "magnetic_order": "none"}, "run_times": {"this_property": ["r²SCAN+rVV10 single point with band energies, 5 runs (12 atoms, 48 k-points): from 14 s (bands at 264 k-points) to 22 s (bands at 320 k-points) on 16 vCPUs (Intel Xeon), summing to 90 s.", "r²SCAN+rVV10 single point with band energies (12 atoms, 48 k-points, bands at 1 k-point): 21 s on 4 vCPUs (Intel Xeon).", "BoltzTraP2, band interpolation and Boltzmann transport (12 atoms, 5 bands, 669 irreducible k-points): 17 s on 4 vCPUs (AMD EPYC).", "Together these used 27 vCPU-minutes."]}}